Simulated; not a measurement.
{"formula": "Cs2RuBr2Cl4", "space_group": "I4/mmm", "property": "band gap", "method": {"name": "HSE06, without phonons or spin–orbit coupling", "program": "dft", "known_error": "In our one test on a magnet of a 4d or 5d metal HSE06's gap was about 2 eV wider than the measured one, and in 44 magnetic insulators of 3d metals it missed by 0.7 eV on average."}, "notes": ["Whether the gap is direct is judged in the zone of the magnetic cell, which is twice as large as the crystal's primitive cell and folds its bands.", "The remaining notes are on the crystal's structure and ground state.", "r²SCAN+rVV10 can choose the wrong magnetic order, or give one to a crystal that really has none."], "caution": "The crystal's structure or ground state is in some doubt; see the notes after the results.", "structure": {"cell": {"a": 7.354, "c": 10.05}, "sites": [["Cs", "4d", 0, 0.5, 0.25], ["Ru", "2a", 0, 0, 0], ["Br", "4e", 0, 0, 0.2494], ["Cl", "8h", 0.2249, 0.2249, 0]], "relaxed_in": "r²SCAN+rVV10", "starting_structure": "a calculated one from the Alexandria database"}, "values": {"band_gap_eV": 1.7, "gap_type": "indirect", "least_direct_gap_eV": 1.78}, "ground_state": {"method": "r²SCAN+rVV10", "program": "dft", "energy_above_hull_meV_per_atom": 1, "band_gap_eV": 0.42, "magnetic_order": "antiferromagnetic", "kind_of_order_is_decided_in_this_method": false}, "notes_on_the_results": {"notes": ["The remaining notes are on the crystal's structure and ground state.", "The magnetic order is undecided, since the lowest states are too close to rank with confidence.", "The ground state leaves out spin–orbit coupling, which is strong on Ru, and can change or remove the moments, and with them the order and any gap."]}, "run_times": {"this_property": ["HSE06 single point with band energies (18 atoms, 16 k-points, bands at 4 k-points, spin-polarised): 2.1 min on 16 vCPUs (Intel Xeon)."]}}